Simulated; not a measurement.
{"property": "binding of a point defect to a dislocation", "host": "BP", "host_structure": "zinc-blende", "dislocation": "30° Shockley partial", "burgers_vector": "1/6⟨112⟩, 1.85 Å long", "line": "⟨110⟩", "glide_plane": "{111}", "core": "B core", "form": "glide set, with its core atoms paired along the line", "defect": "Mn in place of B", "series": ["Substitutes for B, and its vacancy, at the 30° Shockley partial (B core) in BP, by defect", "Mn in place of B at the dislocations of BP, by dislocation"], "definition": "The defect's energy in the perfect crystal less that at its best place found at the core, each over the same cell without it, so that a positive value means attraction. The defect is defined by the atoms added and removed, and may take any shape. The main value has the Fermi level at the middle of each method's own gap, and on each side the charge that HSE06 makes stable there, among those found. The cores' own bands keep their filling.", "cell": "A periodic cell of 576 atoms, 12.8 Å long along the line, has two straight dislocations of opposite sign, joined by a ribbon of intrinsic stacking fault. Each lies 15 Å from the nearest other, and the cell was strained to cancel its mean stress, except along the line. The two cores are chemically unlike, and can carry opposite charges, which shifts each one's electrostatic potential. One dislocation takes the defect.", "method": "Plane-wave PAW DFT in our DFT code, at 0 K, with no vibrations or spin–orbit coupling. Every run has a cutoff of 330 eV (the middle of its fade, and below the program's default for many elements) and Gaussian smearing of 0.01 eV. r²SCAN relaxed the structures, at its own lattice. The values in HSE06 and a dielectric-dependent r²SCAN hybrid (11.4% exact exchange, which is 1/ε∞ in r²SCAN) are single points on those. Each supercell's energy follows our DFT code's search for lower electronic states, magnetic ones included. The reference is a perfect supercell of 576 atoms with the same length along the line. Forces are under 0.02 eV/Å, at the k-point (¼, ¼, ¼). Charged cells have Kumagai and Oba's correction, with r²SCAN's static permittivity (a mean of 8.8), and the two cells are aligned by the potential at the atoms farthest from the cores. A charge counts only where our own test finds its carriers bound to the defect, and not spread through the cell or along a core. A carrier that only a hybrid's own relaxation would trap is missed.", "search": "At the core the learned potential PET-OMat made 62 relaxations, from unlike sites and from random leaps. At each charge of the main search another learned potential relaxed 42 starts. DFT relaxed 18 structures: the lowest of those and some sites picked for their strain or bonding, and at other charges its own lowest and some with a bond opened, and some from forms that were found for like defects or in other cells. The perfect crystal was searched likewise, with 12 in DFT, some from forms that were found in another supercell. At the charge +1 in the perfect crystal, HSE06 was also run on a structure of higher spin (4 P at 2.17–2.21 Å), which in r²SCAN has 3 μB and lies 0.04 eV above the best. Each hybrid that ran at that charge takes the lower of the two, which in HSE06 is that structure. At the charge 0 in the perfect crystal, HSE06 was also run on a structure of higher spin (4 P at 2.19–2.23 Å), which in r²SCAN has 4 μB and lies 0.33 eV above the best. Each hybrid that ran at that charge takes the lower of the two, which in HSE06 is that structure.", "known_errors": "This kind of calculation missed its small check against measurements. In Si, r²SCAN binds neutral O 44% and neutral B 90% more strongly than measured, and neutral Au 53% more weakly, though measurements average over sites. A weaker check of sites, mostly against images of nitride alloys, passed with 9 of 10: in eight cases in GaN, AlN and diamond (four from one experiment) r²SCAN puts the solute on the observed side of the core, as its size alone would, and in GaN it picks the dislocation that gathers more Al, but not the one that gathers more Mg. Binding energies in other hosts, and the charge levels, are unchecked. In 15 repeats, a cell with 1.8 times the atoms changed r²SCAN's binding by 0.025 eV (3%) on average, and by up to 0.08 eV (20%) for a charged dopant in GaAs. In 5, a longer line changed it by 0.016 eV (1%) on average. In 29 random cases, two searches from different seeds, one twice as wide and neither with exchanges of atoms, gave main values within 0.05 eV in 25. For a vacancy and an interstitial in SiC they differed by 0.6 and 0.7 eV (19 and 66%). In 6 cases the energy at some charge differed by over 0.1 eV, so the other charges and the levels are less sure. On 67 bindings in 14 semiconductors, r²SCAN in VASP differed by 0.024 eV (2%) on average, and at most by 0.18 eV (43%), for Cu in InP. That leaves out five in which VASP ended in another spin state, and those in which it gave no value. In 58 tests of r²SCAN, PBEsol and RPBE on small cells, these settings gave forces within 0.5% of those at 600 eV with the default cores.", "charge": {"at_the_core": 0, "in_the_perfect_crystal": -1}, "binding_energy_eV": {"r²SCAN": 1.88, "HSE06": 1.8, "dielectric-dependent r²SCAN hybrid": 1.85}, "by_charge": {"+2": {"r²SCAN at the core": "3 B + 4 P at 2.12–2.47 Å, 2.0 μB, but not stable while the clean core is neutral, so the core itself may hold these carriers", "r²SCAN in the perfect crystal": "4 P at 2.19 Å, 2.0 μB, and metastable, as freeing carriers to a band gains 0.24 eV"}, "+1": {"r²SCAN at the core": "3 B + 4 P at 2.08–2.50 Å, 3.0 μB", "r²SCAN in the perfect crystal": "4 P at 2.14–2.15 Å, 1.0 μB", "binding_eV": {"r²SCAN": 2.13, "HSE06": 2.25}}, "0": {"r²SCAN at the core": "1 B + 4 P at 2.10–2.45 Å, 4.0 μB", "r²SCAN in the perfect crystal": "4 P at 2.11–2.12 Å, 0.0 μB", "binding_eV": {"r²SCAN": 1.39, "HSE06": 1.86}}, "−1": {"r²SCAN at the core": "not calculated", "r²SCAN in the perfect crystal": "4 P at 2.21 Å, 5.0 μB"}, "−2": {"r²SCAN at the core": "changes the other dislocation's bonds, probably by passing carriers to it", "r²SCAN in the perfect crystal": "3 B + 6 P at 2.11–2.37 Å, 0.0 μB, and metastable, as freeing carriers to a band gains 1.01 eV"}}, "charge_levels": {"about": "Transitions between the charges that count, in eV above the perfect crystal's valence edge, so with no shallow, hydrogen-like ones. HSE06 has only the charges that r²SCAN makes stable, or nearly so, in or near its gap, at the core or in the crystal. The core's are given only within the window in which the clean core stays neutral, as judged by the clean array's bands and by opening a bond to trap two carriers.", "r²SCAN": {"crystal's_gap": 1.42, "in_the_perfect_crystal": {"0/−1": 1.19}, "window": [0.15, 1.15], "at_the_core": {"+1/0": 0.72}, "binding_eV_with_the_Fermi_level_at_the_window's_ends": [1.96, 1.39]}, "HSE06": {"crystal's_gap": 1.96, "in_the_perfect_crystal": {"+1/0": 0.29, "0/−1": 0.93}, "window": [0.16, 1.69], "at_the_core": {"+1/0": 0.68}, "binding_eV_with_the_Fermi_level_at_the_window's_ends": [2.25, 1.09]}}, "by_place": {"about": "r²SCAN's binding at each unlike place that it relaxed, with the charge 0 there and in the perfect crystal.", "columns": ["x from the core's middle (Å)", "y", "the clean site's volume (% over the crystal's)", "nearest atoms", "binding (eV)"], "rows": [[2.2, 0.4, 3.5, "1 B + 4 P at 2.10–2.45 Å, with 4 μB, for 0 in the crystal", 1.39], [0.4, 0.6, -3.3, "2 B + 4 P at 2.12–2.48 Å, with 4 μB, for 0 in the crystal", 1.34], [-0.2, 0.6, -3.9, "2 B + 4 P at 2.10–2.50 Å, with 4 μB, for 0 in the crystal", 1.3], [1.5, -2.1, 6.6, "4 P at 2.20–2.25 Å, with 4 μB, for 0 in the crystal", 1.26], [0.4, 0.6, -3.9, "4 P + 1 B at 2.26–2.47 Å, with 4 μB, for 0 in the crystal"], [-0.7, 2.7, -6.2, "4 P + 2 B at 2.14–2.39 Å, with 4 μB, for 0 in the crystal"], [8.9, -7.4, 0.0, "4 P at 2.18–2.23 Å, with 4 μB, for 0 in the crystal", "between the dislocations"]]}, "structures_in_r²SCAN": {"about": "Of the main states. Atoms are given in Å from the guest, with z along the line, and at the core y normal to {111}. The crystal's nearest neighbours are 1.96 Å apart. A Löwdin charge depends on its basis, and suits only a comparison of the two places.", "clean_core": {"period_ang": 6.42, "in_6.42_ang_of_line": {"rings_of_3_4_5_or_7_atoms": {"5": 3}, "atoms_without_their_four_usual_neighbours": {"B bonded to 1 B and 3 P": 2}}, "shortest_and_longest_bonds_ang": {"B–P": [1.9, 2.07], "B–B": [1.89, 1.89]}, "least_and_greatest_bond_angle_deg": [88, 128]}, "at_the_core": {"ang_from_the_core's_middle": 2.3, "side": "level with its middle", "clean_site's_Voronoi_volume_percent_over_the_crystal's": 3.5, "clean_site's_neighbours": {"P": 4}, "electron's_potential_energy_at_the_clean_site_over_the_far_atoms'_eV": 0.05, "nearest_atoms": "1 B + 4 P at 2.10–2.45 Å", "ang_off_its_site": 0.52, "host_atoms_that_moved_over_0.3_bonds": 2, "Lowdin_charge_e": 0.94, "moment_added_to_the_cell_muB": 4.0, "guest's_Hirshfeld_moment_muB": 3.47, "atoms": ["Mn 0.00 0.00 0.00", "B -1.99 0.20 -0.65", "P -0.73 -0.59 2.04", "P 0.61 2.18 0.50", "P 2.28 -0.63 0.15", "P -1.04 -0.63 -2.12", "B -0.28 2.75 -1.11", "B -0.74 -2.54 1.56", "P -2.10 2.10 -0.91", "B 0.54 0.06 -3.07", "P 0.18 -3.15 -0.11", "B -0.82 -2.58 -1.83", "B 2.13 -2.60 0.00", "B 0.53 0.05 3.44", "P 0.61 2.04 -2.78", "B -0.32 2.77 2.13", "B 3.25 0.03 -1.40"]}, "in_the_perfect_crystal": {"nearest_atoms": "4 P at 2.21 Å", "ang_off_its_site": 0.01, "host_atoms_that_moved_over_0.3_bonds": 0, "Lowdin_charge_e": 0.88, "moment_added_to_the_cell_muB": 5.0, "guest's_Hirshfeld_moment_muB": 3.72, "charge_correction_eV": 0.1, "atoms": ["Mn 0.00 0.00 0.00", "P 1.05 -0.75 1.79", "P 1.05 -0.75 -1.79", "P -2.08 -0.75 0.00", "P 0.01 2.21 0.00", "B 0.02 -0.01 3.26", "B 0.02 -0.01 -3.26", "B -2.83 -0.01 1.63", "B -0.93 2.67 1.63", "B -2.83 -0.01 -1.63", "B -0.93 2.67 -1.63", "B 1.89 2.67 0.00", "B -1.89 -2.67 0.00", "B 2.84 -0.01 1.64", "B 2.84 -0.01 -1.64", "B 0.96 -2.68 1.64", "B 0.96 -2.68 -1.64"]}}, "run_times": ["r²SCAN relaxation of the host alone in the dipole's cell, with a search for lower electronic states, in our DFT code (576 atoms): 23 s on one H100.", "a search of a defect's sites and shapes, with the learned potential PET-OMat, 2 runs (576 atoms): 243 to 283 s each on 16 vCPUs (AMD EPYC).", "r²SCAN relaxation of the defect in the dipole's cell, with a search for lower electronic states, in our DFT code, 18 runs (576 atoms): 32 to 185 s each on one H100.", "relaxations with a learned potential, and not DFT, 9 runs (576 atoms): 5 to 13 s each on one shared H100.", "r²SCAN relaxation of the host after the guest has left, in the dipole's cell, with a search for lower electronic states, in our DFT code, 4 runs (576 atoms): 20 to 24 s each on one H100.", "HSE06 single point of the defect in the dipole's cell, with a search for lower electronic states, in our DFT code, 3 runs (576 atoms): 47 to 82 s each on one H100.", "HSE06 single point of the host alone in the dipole's cell, with a search for lower electronic states, in our DFT code (576 atoms): 33 s on one H100.", "r²SCAN relaxation of carriers that the clean core traps, in the dipole's cell, with a search for lower electronic states, in our DFT code, 2 runs (576 atoms): 23 to 29 s each on one H100.", "dielectric-dependent r²SCAN hybrid single point of the defect in the dipole's cell, with a search for lower electronic states, in our DFT code (576 atoms): 83 s on one H100.", "dielectric-dependent r²SCAN hybrid single point of the host alone in the dipole's cell, with a search for lower electronic states, in our DFT code (576 atoms): 44 s on one H100.", "r²SCAN relaxation of the host alone in the perfect supercell, with a search for lower electronic states, in our DFT code (576 atoms): 20 s on one H100.", "r²SCAN relaxation of the defect in the perfect supercell, with a search for lower electronic states, in our DFT code, 12 runs (576 atoms): 35 to 67 s each on one H100.", "HSE06 single point of the defect in the perfect supercell, with a search for lower electronic states, in our DFT code, 6 runs (576 atoms): 65 to 501 s each on one H100.", "HSE06 single point of the host alone in the perfect supercell, with a search for lower electronic states, in our DFT code (576 atoms): 32 s on one H100.", "dielectric-dependent r²SCAN hybrid single point of the defect in the perfect supercell, with a search for lower electronic states, in our DFT code (576 atoms): 126 s on one H100.", "dielectric-dependent r²SCAN hybrid single point of the host alone in the perfect supercell, with a search for lower electronic states, in our DFT code (576 atoms): 41 s on one H100."]}